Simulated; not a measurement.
{"formula": "VPdPt2", "space_group": "P4/mmm", "property": "magnetic ground state among collinear orders", "method": {"name": "r²SCAN", "program": "dft", "known_error": "On metals of V to Ni other than oxides and halides in our tests, it told rightly whether a magnet has a net moment or is an antiferromagnet in 82 of 96, made strong magnets' net moments 14% too large on average, and gave moments to 13 of 22 that have no magnetic order. Its competing phases and elements may have used any of our builds. Put on one zero, their energies agreed within 0.13 meV per atom in nine of ten, but about one magnetic run in fifty ended in another state."}, "notes": ["The moments are spins alone, and a site's is that within a sphere whose radius is about 0.4 of its atom's shortest bond.", "The values with spin–orbit coupling rest on a further run, with no atom moved and the spins started along c. All the others leave it out.", "The polarisation is averaged over about 0.1 eV.", "Moments that are too large can reverse the polarisation's sign, as they do in iron.", "In our tests r²SCAN made most magnetic metals' net moments too large, a few by over half. A weak moment can be several times too large, and even a large one may not be real."], "caution": "Some of these results are doubtful; see the notes after them.", "structure": {"cell": {"a": 3.895, "c": 3.877}, "sites": [["V", "1a", 0, 0, 0], ["Pd", "1c", 0.5, 0.5, 0], ["Pt", "2e", 0, 0.5, 0.5]], "relaxed_in": "r²SCAN", "starting_structure": "a calculated one from the Alexandria database"}, "values": {"magnetic_order": "ferromagnetic", "kind_of_order_is_decided_in_this_method": true, "net_moment_μB_per_formula_unit": 1.32, "magnetisation_T": 0.26, "site_moments_μB": {"V": 1.64, "Pd": -0.13, "Pt": -0.15}, "spin_polarisation_at_fermi_level_percent": 71, "with_spin_orbit": {"sizes_of_spin_moments_μB": {"V": 1.63, "Pt": 0.15}, "net_spin_moment_μB_per_formula_unit": 1.35}, "without_it_on_the_same_k_points": {"sizes_of_spin_moments_μB": {"V": 1.63, "Pt": 0.15}, "net_spin_moment_μB_per_formula_unit": 1.31}, "list_of_orders": [{"order": "parallel spins", "energy_meV_per_magnetic_atom": 0}, {"order": "spins opposed in all of the V–V pairs at 3.89 Å", "energy_meV_per_magnetic_atom": 23}, {"order": "spins opposed in 1/6 of the V–V pairs at 3.89 Å", "energy_meV_per_magnetic_atom": 32}, {"order": "spins opposed in 1/3 of the V–V pairs at 3.89 Å", "energy_meV_per_magnetic_atom": 46}]}, "ground_state": {"method": "r²SCAN", "program": "dft", "energy_above_hull_meV_per_atom": 15}, "notes_on_the_results": {"notes": ["By their coarse meshes of k-points, the list's energies can be several meV off.", "This is the lowest state found from eight collinear starts. The list's distances and energies, per V, are from rougher runs with fewer k-points, on the structure relaxed from parallel spins. With the full k-points, and relaxed only where that promised a gain, the best other state lies 18.8 meV per V higher. The list leaves out further states, from +86 up."]}}